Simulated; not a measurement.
{"formula": "Pr3Si2O7Cl3", "space_group": "P2_1", "property": "lattice thermal conductivity", "of": {"temperature_K": 300}, "method": {"name": "the phonons' Boltzmann equation with three-phonon, four-phonon and isotope scattering, and wave-like tunnelling between branches, on forces from r²SCAN", "program": "Our DFT code, phono3py 4.13 and FourPhonon 1.3, with our own scripts for the force constants", "known_error": "In our test of r²SCAN near 300 K on 44 crystals that are bonded in three dimensions, it lay typically 13% above single crystals' measured values and 50% above polycrystals', and one in ten was off by a factor of 2."}, "notes": ["The conductivity is a mean over directions, for the perfect lattice as it is at 0 K, whether or not that survives to this temperature.", "The force constants were fitted to the forces in 142 randomly displaced supercells, with Born charges found by perturbation theory in our DFT code with r²SCAN.", "The strongest bonds set the cubic forces' share, which says little of a loosely held atom.", "The carriers' medians are weighted by the heat that each mode carries, and that of the free path needn't be the product of the other two. These medians follow whichever modes still carry the heat, so more scattering can raise them.", "Branches are counted from the lowest at each wavevector.", "The phonons' mesh has 189 wavevectors, and a listed mode's share of the heat is that of all its equivalent wavevectors together. The modes nearest Γ also stand for the longer waves that the mesh misses, so their shares, and those of the lowest frequencies, depend on the mesh.", "Tunnelling between branches is in the conductivity, and is left out of the shares of the heat and of the medians.", "The 4f levels of Pr, which scatter phonons and hold heat in a real crystal, are left out.", "An element's sites are numbered in the order in which the structure lists them.", "Wavevectors q are in the reciprocal axes of the conventional cell.", "Our tests of these vibrations against measurement had no crystal with a partly filled 4f shell in the core.", "The remaining notes are on the crystal's structure and ground state.", "Pr is calculated as trivalent, with its 4f electrons held in the core, so their moment and levels are left out. Its PAW file is pslibrary's, regenerated with an added f projector that was set by agreement with VASP.", "Pr's filled 4f level can really lie above the anions' bands, and narrow the gap greatly.", "The gap in r²SCAN is usually too narrow, unless a real 4f level lies inside it."], "structure": {"cell": {"a": 5.329, "b": 12.132, "c": 7.968, "beta": 110.73}, "sites": [["Pr", "2a", 0.1115, 0, 0.0802], ["Pr", "2a", 0.1755, 0.4775, 0.4697], ["Pr", "2a", 0.3562, 0.7539, 0.7977], ["Si", "2a", 0.2208, 0.1629, 0.4351], ["Si", "2a", 0.4303, 0.0507, 0.8166], ["O", "2a", 0.0445, 0.5943, 0.6925], ["O", "2a", 0.129, 0.289, 0.4026], ["O", "2a", 0.2238, 0.9479, 0.8035], ["O", "2a", 0.2559, 0.1224, 0.638], ["O", "2a", 0.2834, 0.5132, 0.1929], ["O", "2a", 0.4429, 0.112, -0.002], ["O", "2a", 0.47, 0.1253, 0.3759], ["Cl", "2a", 0.0152, 0.755, 0.0048], ["Cl", "2a", 0.2871, 0.8781, 0.4425], ["Cl", "2a", 0.3754, 0.3817, 0.8332]], "relaxed_in": "r²SCAN", "starting_structure": "a measured one from the Crystallography Open Database"}, "values": {"conductivity_W_per_m_K": 1.4, "conductivity_by_axis_W_per_m_K": {"a": 1.7, "b": 1.2, "c": 1.5}, "isotopically_pure_conductivity_W_per_m_K": 1.4, "conductivity_in_100_nm_grains_W_per_m_K": 1.2, "conductivity_by_axis_within_one_100_nm_grain_W_per_m_K": {"a": 1.3, "b": 0.99, "c": 1.2}, "frequency_below_which_heat_is_carried_in_100_nm_grains_cm-1": {"50%": 47, "90%": 225}, "percent_of_heat_by_the_lowest_three_branches_in_100_nm_grains": 66, "lattice_thermal_diffusivity_mm2_per_s": 0.73, "isochoric_heat_capacity_MJ_per_m3_K": 1.97, "heat_carriers": {"median_free_path_nm": 21, "median_speed_km_per_s": 2.8, "median_lifetime_ps": 7.7, "percent_of_heat_capacity_that_carries_half_the_heat": 0.38}, "frequency_below_which_heat_is_carried_cm-1": {"50%": 42, "90%": 166}, "percent_of_heat_by_frequency_cm-1": {"0 to 50": 63, "50 to 100": 21, "100 to 150": 5, "150 to 200": 3, "200 to 250": 2, "250 to 300": 1, "300 to 350": 1, "over 350": 5}, "percent_of_heat_by_branch": {"1": 25, "2": 31, "3": 17, "4": 3, "5": 4, "6": 1, "7 to 90": 18}, "modes_that_carry_the_most_heat": [{"branch": 3, "at": "q = (0, 0, 1/7)", "equivalent_wavevectors": 2, "frequency_cm-1": 36, "speed_km_per_s": 5.3, "lifetime_ps": 14, "percent_of_heat": 4.4}, {"branch": 3, "at": "q = (1/9, 0, 2/63)", "equivalent_wavevectors": 2, "frequency_cm-1": 45, "speed_km_per_s": 5.2, "lifetime_ps": 12, "percent_of_heat": 4.2}, {"branch": 3, "at": "q = (1/9, 0, −1/9)", "equivalent_wavevectors": 2, "frequency_cm-1": 41, "speed_km_per_s": 5.2, "lifetime_ps": 10, "percent_of_heat": 3.6}, {"branch": 2, "at": "q = (0, 1/3, 0)", "equivalent_wavevectors": 2, "frequency_cm-1": 28, "speed_km_per_s": 3.0, "lifetime_ps": 20, "percent_of_heat": 3.3}, {"branch": 2, "at": "q = (0, 0, 1/7)", "equivalent_wavevectors": 2, "frequency_cm-1": 20, "speed_km_per_s": 3.2, "lifetime_ps": 28, "percent_of_heat": 3.2}, {"branch": 1, "at": "q = (1/9, 0, −1/9)", "equivalent_wavevectors": 2, "frequency_cm-1": 21, "speed_km_per_s": 2.9, "lifetime_ps": 29, "percent_of_heat": 3.1}, {"branch": 2, "at": "q = (1/9, 0, 2/63)", "equivalent_wavevectors": 2, "frequency_cm-1": 25, "speed_km_per_s": 3.1, "lifetime_ps": 26, "percent_of_heat": 3.1}, {"branch": 1, "at": "q = (0, 0, 1/7)", "equivalent_wavevectors": 2, "frequency_cm-1": 20, "speed_km_per_s": 3.0, "lifetime_ps": 29, "percent_of_heat": 2.9}], "heat_capacity_weighted_anharmonic_linewidth_percent_of_frequency": 2.8, "cubic_forces_at_classical_thermal_displacements_percent_of_harmonic": 14, "four_phonon_percent_of_heat_carrying_phonons_scattering": 7, "tunnelling_percent_of_conductivity": 21}, "ground_state": {"method": "r²SCAN", "program": "our DFT code", "energy_above_hull_meV_per_atom": 1, "magnetic_order_without_4f_moments": "none"}, "notes_on_the_results": {"notes": ["The conductivity would be 7% higher without four-phonon scattering, and unchanged in the relaxation-time approximation.", "Our own correction for the longest sound waves, which phono3py's mesh samples poorly, gives 16% of the conductivity.", "The grains' walls are taken to scatter every phonon. The conductivity in grains includes 0.30 W/(m K) of tunnelling, which was calculated again with the walls' scattering added to the modes' widths. The values by axis within one grain include tunnelling.", "Tunnelling isn't calculated again for the mean values without four-phonon scattering and with one isotope of each element, but is held at 0.30 W/(m K).", "By the fitted force constants, the lowest optical mode at Γ is 59 cm⁻¹, with 71% of its kinetic energy on Pr (38% on Pr1 and 27% on Pr2) and 14% on O; and the lowest mode of the waves that double the cell, at q = (0, 1/2, 0), is 40 cm⁻¹, moving the atoms mostly along c, with 64% of its kinetic energy on Pr (25% on Pr1 and 22% on Pr2), 16% on O and 13% on Cl. Under 40 cm⁻¹ the fit can be off by tens of cm⁻¹, and can hide a weak instability. A mode can be low because its atoms are heavy, so these shares needn't show which atom is held most loosely.", "A separate calculation of its harmonic spectrum, by frozen waves, found no imaginary mode at its own wavevectors."]}, "run_times": {"this_property": ["Drawing of randomly displaced supercells: 6 s on 4 vCPUs (AMD EPYC).", "Our DFT code, r²SCAN single point, 146 runs: from 7 s (90 atoms, 2 k-points) to 71 s (150 atoms, 6 k-points) on 16 vCPUs, summing to 60 min.", "Our DFT code, r²SCAN DFPT permittivity and Born charges with their ground state (30 atoms, 24 k-points, 96-point k-mesh for the field's response in a reduced basis): 6.9 min on 16 vCPUs (Intel Xeon).", "phono3py and FourPhonon, phonon Boltzmann transport with three-phonon scattering and randomly sampled four-phonon processes, after a fit of force constants to given forces (30 atoms, 189 three-phonon q-points): 22 min on 32 vCPUs (AMD EPYC).", "Together these used 29 vCPU-hours."]}}